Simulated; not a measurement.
{"formula": "C6H10Cl4CuN8", "space_group": "P2_1/c", "property": "relaxed structure and formation energy", "method": {"name": "r²SCAN+rVV10", "program": "dft", "known_error": "On molecular and organic crystals with hydrogen in our tests, none with a Hubbard U, it put 14 formation energies 0.1 eV per atom below their measured enthalpies, and made volumes 5% too small, on average. Its competing phases and elements may have used any of our builds. Put on one zero, their energies agreed within 0.13 meV per atom in nine of ten, but about one magnetic run in fifty ended in another state."}, "notes": ["The hull is built from a list of measured and predicted phases of these elements, in the same method. Most of those were relaxed by a learned potential and then loosely by DFT, which in a few left the potential's cell as it was.", "In our tests the cohesive energies of 22 transition metals missed by 0.4 eV per atom on average, and a compound carries its elements' errors in proportion.", "The formation energy leaves out zero-point energy, which matters with so much hydrogen.", "The cohesive energy is relative to free atoms, and not to free molecules.", "An organic compound can lie far above the hull and still keep, since its bonds change only over high barriers.", "The groups are judged by their atoms' distances, and leave out bonds to metals.", "A label such as C1 counts that element's sites, in the structure's order.", "The formation energy is relative to fcc Cu, graphite, N₂ molecules, H₂ molecules and Cl₂ molecules.", "Our list of phases has no other structure of this formula, so none was compared.", "r²SCAN binds monovalent Cu in halides too weakly against divalent Cu and the metal, by 0.3 to 0.5 eV for each Cu atom in our tests against measurement. So it makes the real CuCl, CuBr and CuI unstable, and halides with less Cu too stable.", "Without a U, the gap in r²SCAN+rVV10 of a compound with moments on an open d shell can be several times too narrow.", "r²SCAN+rVV10 can choose the wrong magnetic order, or give one to a crystal that really has none."], "caution": "Some of these results are doubtful; see the notes after them.", "values": {"formation_energy_eV_per_atom": -0.104, "energy_above_hull_meV_per_atom": 335, "cohesive_energy_eV_per_atom": 4.15, "band_gap_eV": 1.31, "gap_is_direct": false, "least_direct_gap_eV": 1.74, "density_g_per_cm3": 2.07, "volume_Å3_per_atom": 11.07, "magnetic_order": "ferromagnetic", "kind_of_order_is_decided_in_this_method": false, "net_moment_μB_per_formula_unit": 1.0, "covalent_groups_of_non_metals_per_formula_unit": {"C3H5ClN4": 2}, "dimensions_of_bonding": 0, "is_polar": false, "nearest_neighbours_Å": {"C–H": 1.08, "N–N": 1.29, "C–N": 1.32, "C–Cl": 1.79, "Cu–N": 1.97, "Cu–Cl": 2.31}, "neighbours": {"Cu": "2 N at 1.97 Å (180° apart) and 4 Cl (2 at 2.31 and 2 at 2.90 Å) [CuN₂Cl₄ octahedron, uneven bonds, angles 87 to 93°; 2 more N at 2.96 Å]", "C1": "1 H at 1.08 Å and 2 N at 1.32 and 1.33 Å (N–C–N 107°)", "C2": "2 H at 1.09 Å (108° apart), 1 N at 1.46 Å and 1 C at 1.52 Å (N–C–C 110°)", "C3": "2 H at 1.09 Å (110° apart), 1 C at 1.52 Å and 1 Cl at 1.79 Å (C–C–Cl 108°)", "N1": "1 C at 1.32 Å, 1 N at 1.35 Å (C–N–N 107°) and 1 Cu at 1.97 Å", "N2 and N4": "2 N at 1.29 to 1.35 Å (107 to 110° apart)", "N3": "2 C at 1.33 and 1.46 Å and 1 N at 1.35 Å", "H1, H2, H3, H4 and H5": "1 C at 1.08 to 1.09 Å", "Cl1": "2 Cu at 2.31 and 2.90 Å (139° apart)", "Cl2": "1 C at 1.79 Å"}, "shortest_distances_of_other_pairs_Å": {"Cu–C": 2.96}, "lowest_mixture_of_other_formulas": [{"formula": "NH4Cl", "space_group": "P-43m", "share_of_atoms": 0.517, "formation_energy_eV_per_atom": -0.706, "structure_is_from": "the Materials Project"}, {"formula": "C", "share_of_atoms": 0.207}, {"formula": "N2", "space_group": "P4_2/mnm", "share_of_atoms": 0.19, "formation_energy_eV_per_atom": -0.047, "structure_is_from": "the Materials Project"}, {"formula": "Cu3Cl4", "space_group": "I-42m", "share_of_atoms": 0.06, "formation_energy_eV_per_atom": -0.725, "structure_is_from": "OQMD"}, {"formula": "CuCl2", "space_group": "C2/m", "share_of_atoms": 0.026, "formation_energy_eV_per_atom": -0.804, "structure_is_from": "the Materials Project"}], "energy_above_that_mixture_meV_per_atom": 335}, "measured": ["Measured at 150 K: a = 13.883 Å, b = 6.682 Å, c = 7.299 Å and β = 98.05° (Inorganic Chemistry, 2002; COD 4318940). The relaxed volume is 4.3% smaller. In the measured cell, the relaxed fractional coordinates put every atom but H within 0.09 Å of its measured place, and every H within 0.26 Å. A measured place of H is often rough, above all where it was found with X-rays, which hardly see H and put it too near the atom that it is bonded to.", "Measured: volume 11.56 Å³/atom (150 K, diffraction)."], "structure": {"cell": {"a": 13.652, "b": 6.664, "c": 7.116, "beta": 97.52}, "sites": [["Cu", "2a", 0, 0, 0], ["C", "4e", 0.138, 0.1548, 0.5296], ["C", "4e", 0.2811, 0.5797, 0.1173], ["C", "4e", 0.3821, 0.5631, 0.052], ["N", "4e", 0.1255, 0.1501, 0.0479], ["N", "4e", 0.2123, 0.0727, 0.1296], ["N", "4e", 0.2311, 0.114, 0.5996], ["N", "4e", 0.2764, 0.2145, 0.1619], ["H", "4e", 0.085, 0.0458, 0.4677], ["H", "4e", 0.2332, 0.6857, 0.0324], ["H", "4e", 0.2872, 0.626, 0.2654], ["H", "4e", 0.3775, 0.5129, 0.9055], ["H", "4e", 0.431, 0.0348, 0.6437], ["Cl", "4e", 0.067, 0.7111, 0.294], ["Cl", "4e", 0.437, 0.6921, 0.564]], "relaxed_in": "r²SCAN+rVV10", "before_relaxation": {"source": "a measured one from the Crystallography Open Database", "space_group": "P2_1/c", "cell": {"a": 13.883, "b": 6.682, "c": 7.299, "beta": 98.05}, "sites": [["Cu", "2a", 0, 0, 0], ["C", "4e", 0.1384, 0.1532, 0.5344], ["C", "4e", 0.281, 0.5788, 0.1247], ["C", "4e", 0.3779, 0.5622, 0.0532], ["N", "4e", 0.1244, 0.1525, 0.0495], ["N", "4e", 0.21, 0.0726, 0.1301], ["N", "4e", 0.2301, 0.1141, 0.6034], ["N", "4e", 0.274, 0.2126, 0.1638], ["H", "4e", 0.0982, 0.062, 0.487], ["H", "4e", 0.2413, 0.67, 0.063], ["H", "4e", 0.2899, 0.613, 0.252], ["H", "4e", 0.3683, 0.521, 0.929], ["H", "4e", 0.4201, 0.032, 0.623], ["Cl", "4e", 0.0664, 0.7084, 0.3014], ["Cl", "4e", 0.4358, 0.6978, 0.5739]]}}, "notes_on_the_results": {"notes": ["DFT reaches this structure both by itself and after a learned potential has taken the relaxation's first steps. No distortion of lower symmetry was looked for, except any that an order of spins or orbitals brings, so the crystal may be unstable against one.", "Through its 2 N and 4 Cl, Cu shares corners with 4 Cu (Cu–Cl–Cu 139°). That count leaves out C.", "The strongest bonds, judged by their lengths, form separate CuC₆N₈H₁₀Cl₄ groups, and the shortest contact between those is H–H at 2.47 Å. Between atoms other than H it is Cu–Cl at 2.90 Å.", "The relaxed crystal is itself among the listed phases, and the Materials Project or the COD lists a sample in its space group.", "The magnetic order is undecided, since the lowest states are too close to rank with confidence.", "The band gap runs from the top of the valence bands at the zone-boundary point k = (0.5, 0, 0) in the majority spin to the bottom of the conduction bands at the zone-boundary point k = (0, 0.5, 0) in the other. The least direct gap within one spin lies at a point near k = (0.33, 0.27, 0.13). Here k is in the reciprocal axes of the conventional cell."]}, "run_times": {"relaxation_and_ground_state": ["The learned potential PET-MAD, first guess at the structure, which DFT may not use (58 atoms): 31 s on 4 vCPUs (AMD EPYC).", "r²SCAN+rVV10 single point, 19 runs: from 8 s (58 atoms, 12 k-points, light settings) to 49 s (116 atoms, 6 k-points, spin-polarised, light settings) on 16 vCPUs, summing to 7.8 min.", "r²SCAN+rVV10 relaxation, 4 runs (spin-polarised): from 29 s (58 atoms, 12 k-points, 11 steps) to 2.2 min (58 atoms, 18 k-points, 12 steps) on 16 vCPUs, summing to 5.3 min.", "r²SCAN+rVV10 single point with band energies, 4 runs (58 atoms, 64 k-points, spin-polarised): from 32 s (bands at 5 k-points) to 1.8 min (bands at 39 k-points) on 16 vCPUs (Intel Xeon), summing to 5.5 min.", "Together these used 5.0 vCPU-hours."]}}